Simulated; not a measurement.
{"formula": "ScHf2NbC4", "space_group": "P2/m", "property": "optical response and colour of a metal", "method": {"name": "r²SCAN", "program": "dft", "known_error": "In our tests on 21 metals, its reflectance near 633 nm missed the measured one by 4 percentage points in the median, but by 19 to 28 in copper, TiN and AuAl₂, and in an earlier test by 38 in VN."}, "notes": ["The spectrum is that of independent particles, without local fields or spin–orbit coupling. The free electrons' damping isn't calculated, but taken as 0.1 eV. The transitions between bands are smeared by 0.1 eV, and their lifetimes, which would smooth peaks and dips, are left out.", "A reflectance is a flat surface's at normal incidence, and the colour is that of its mirror reflection in daylight. They and ε are means over polarisations. The film is free-standing and has that mean ε, and the sunlight is AM1.5G. The sphere is far smaller than the wavelength, and a value for a range is a mean over photon energy.", "The lowest plasmon is taken as the first energy at which ε₁ rises through zero with an ε₂ under 2, or under 5 if that zero is sharp. The strongest peak of energy loss can lie far higher. Over 8 eV ε₁ often grazes zero, so the plasmon can be many eV wide, and another zero could have counted. Its energy hasn't been tested against measurement."], "values": {"unscreened_plasma_energy_of_free_electrons_eV": 3.44, "least_unscreened_plasma_energy_over_polarisations_eV": 3.35, "polarisation_of_plasmon_and_onset": "none, as they are those of the mean ε", "lowest_plasmon_eV": 21.49, "interband_onset_eV": null, "reflectance_percent": {"450 nm": 42, "550 nm": 44, "633 nm": 46, "650 nm": 47}, "permittivity_at_633_nm": {"ε1": 4.2, "ε2": 16}, "interband_ε2": {"0.5 eV": 34, "0.75 eV": 29, "1 eV": 23, "1.25 eV": 21, "1.5 eV": 19, "2 eV": 16, "3 eV": 13, "5 eV": 10}, "colour_CIELAB": {"L*": 73, "a*": 1, "b*": 3, "C*": 3}, "sunlight_absorbed_by_an_opaque_piece_percent": 51, "daylight_through_a_10_nm_film_percent": 30, "width_of_hyperbolic_range_eV": 0.0, "absorption_of_a_small_sphere_in_water_um2_per_um3": {"400 to 700 nm": 15, "700 to 1350 nm": 6.2}, "mean_interband_ε2_from_800_to_2500_nm": 24}, "structure": {"cell": {"a": 5.608, "b": 3.248, "c": 5.63, "beta": 109.22}, "sites": [["Sc", "1a", 0, 0, 0], ["Hf", "1e", 0.5, 0.5, 0], ["Hf", "1g", 0.5, 0, 0.5], ["Nb", "1f", 0, 0.5, 0.5], ["C", "2m", 0.2455, 0, 0.7436], ["C", "2n", 0.2497, 0.5, 0.2577]], "relaxed_in": "r²SCAN", "starting_structure": "a calculated one from the Alexandria database"}, "ground_state": {"method": "r²SCAN", "program": "dft", "energy_above_hull_meV_per_atom": 19, "magnetic_order": "none"}, "notes_on_the_results": {"notes": ["The free electrons' plasma energy is 3.44 eV (3.6 at 27° from a, 3.4 along b and 3.4 at 47° from c). The mean ε₁ first rises through zero at 0.88 eV, but with an ε₂ of 27 that is too damped to count as a plasmon. The lowest zero that is sharp, or has little loss, is the plasmon at 21.49 eV.", "The mean ε₂ of the transitions between bands is already over 1 at 0.3 eV, the lowest energy that is looked at, so no onset is given. A clear window, in which it stays under 1 just above the plasmon, is looked for only where the plasmon lies under 5 eV.", "The absorption of a small sphere of it in water has no strong, clear peak between 0.5 and 5 eV, but rises to 40 μm² per μm³ by 5 eV. The sphere's plasmon needs ε₁ near −3.5 and a small ε₂.", "From 6.55 eV to 7.52 eV, ε₁ is negative for one polarisation and positive for another, and that is the widest of several such stretches. But to count as hyperbolic it has to be larger in size than ε₂ in both, and no such range is 0.05 eV wide. Within that stretch it comes nearest at 7.00 eV, where ε is −0.65 + 7.5i at 25° from a and 0.86 + 7.2i at 44° from c."]}, "run_times": {"this_property": ["r²SCAN single point with independent-particle optics (8 atoms, 616 k-points, 308-point k-mesh for the optics, 99 bands, k·p interpolation between the k-points): 73 s on 4 vCPUs (AMD EPYC)."]}}